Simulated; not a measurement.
{"formula": "Pd6Au5Ga", "space_group": "Immm", "property": "Mössbauer parameters", "of": {"nucleus": "197Au"}, "method": {"name": "r²SCAN", "program": "dft", "known_error": "Those of linear gold(I) were 11 to 38% too small, and those of square-planar gold(III) up to 1.9 mm/s off, most of all where the measured one is near zero."}, "notes": ["Spin–orbit coupling is left out, which can move the gradients at and beside Au. In our tests it moved some heavy elements' by next to nothing, and Bi's in Bi₂Se₃ by over half."], "structure": {"cell": {"a": 4.357, "b": 6.835, "c": 12.87}, "sites": [["Pd", "4g", 0, 0.2823, 0], ["Pd", "8l", 0, 0.2315, 0.3428], ["Au", "2b", 0, 0.5, 0.5], ["Au", "4i", 0, 0, 0.1596], ["Au", "4j", 0.5, 0, 0.3172], ["Ga", "2c", 0.5, 0.5, 0]], "relaxed_in": "r²SCAN", "starting_structure": "a calculated one from the Alexandria database"}, "values": {"sites": {"Au1": {"isomer_shift_mm_per_s": null, "quadrupole_splitting_mm_per_s": -0.5, "Vzz_1e21_V_per_m2": -4.58, "asymmetry": 0.34, "Vzz_axis": "along c"}, "Au2": {"isomer_shift_mm_per_s": null, "quadrupole_splitting_mm_per_s": 0.27, "Vzz_1e21_V_per_m2": 2.57, "asymmetry": 0.06, "Vzz_axis": "along b"}, "Au3": {"isomer_shift_mm_per_s": null, "quadrupole_splitting_mm_per_s": -0.51, "Vzz_1e21_V_per_m2": -4.75, "asymmetry": 0.26, "Vzz_axis": "along a"}}}, "ground_state": {"method": "r²SCAN", "program": "dft", "energy_above_hull_meV_per_atom": 0, "magnetic_order": "none"}, "notes_on_the_results": {"notes": ["The parameters are for atoms at rest. Velocities are for the γ ray of 77.3 keV. The splitting has the sign of eQVzz, for the ground level's tabulated quadrupole moment Q of +547 mb (Stone, IAEA, INDC(NDS)-0833, 2021). A site's number counts its element's sites in the structure's order.", "At Au1 the isomer shift comes out as +0.46 mm/s.", "At Au2 the isomer shift comes out as +0.36 mm/s.", "At Au3 the isomer shift comes out as +1.00 mm/s.", "By Löwdin's projections in the DFT code, Au1's d orbitals hold 9.74 electrons, and dxy + dx²−y² − (dxz + dyz)/2 − dz² is 0.00, with z along the axis of Vzz; Au2's d orbitals hold 9.75 electrons, and dxy + dx²−y² − (dxz + dyz)/2 − dz² is 0.00, with z along the axis of Vzz; Au3's d orbitals hold 9.73 electrons, and dxy + dx²−y² − (dxz + dyz)/2 − dz² is +0.02, with z along the axis of Vzz. These counts move charge from anions to cations, so they compare only between sites with like neighbours, and to about 0.03 electron. A positive imbalance makes Vzz more positive, but uneven p orbitals, which aren't counted, often outweigh it.", "The isomer shift is against a source in Pt, from the density at the nucleus by a straight line that is fitted to the measured shifts of 12 sites. It misses those by nearly a fifth of their range, so the shift isn't given as a value."]}, "run_times": {"this_property": ["r²SCAN single point with electric field gradients (12 atoms, 1,024 k-points): 76 s on 4 vCPUs (Intel Xeon).", "r²SCAN single point with electric field gradients on a coarser k-mesh as a check (12 atoms, 480 k-points): 42 s on 4 vCPUs (Intel Xeon).", "r²SCAN single point (12 atoms, 480 k-points): 17 s on 16 vCPUs (AMD EPYC).", "Together these used 12 vCPU-minutes."]}}